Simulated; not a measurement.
{"series": "Re in conducting nitrides, on a metal's site", "what_changes": "the host", "about": "These values are gathered from the members' own records, and the series may have further members that aren't given here. A pair of members is compared in the methods that have both. The methods disagree on it if two put it in opposite orders, each by more than any stated margin, and it's otherwise too close to tell if one is within that margin. Signs are counted likewise. A percentage is null where the mean size is within the margin. Agreement between methods doesn't show that they're right.", "quantities": [{"quantity": "the solution energy from the guest's element, with the replaced atom going to its own pure element, in eV", "methods_and_checks": ["Calculated in the DFT code at 0 K, at r²SCAN's structures, which began from a learned potential's search. The other methods are single points. These solution energies haven't been checked against measurements."], "members": [{"member": "TiN (Ti site)", "r²SCAN": 4.83, "PBEsol": 4.61, "RPBE": 4.52, "optB86b-vdW": 4.63}, {"member": "Ti₂AlN (Al site)", "r²SCAN": 1.03, "PBEsol": 1.25, "RPBE": 1.14, "optB86b-vdW": 1.18}, {"member": "Ti₂AlN (Ti site)", "r²SCAN": 2.33, "PBEsol": 2.29, "RPBE": 2.26, "optB86b-vdW": 2.29}, {"member": "Ti₂N (Ti site)", "r²SCAN": 1.84, "PBEsol": 1.74, "RPBE": 1.75, "optB86b-vdW": 1.74}, {"member": "ordered TiAlN₂ (Al site)", "r²SCAN": 2.71, "PBEsol": 2.43, "RPBE": 2.49, "optB86b-vdW": 2.54}, {"member": "ordered TiAlN₂ (Ti site)", "r²SCAN": 4.26, "PBEsol": 3.98, "RPBE": 3.94, "optB86b-vdW": 4.06}, {"member": "ordered Ti₂CN (Ti site)", "r²SCAN": 3.62, "PBEsol": 3.38, "RPBE": 3.32, "optB86b-vdW": 3.44}, {"member": "V₂N (V site)", "r²SCAN": 1.82, "PBEsol": 1.71, "RPBE": 1.68, "optB86b-vdW": 1.7}, {"member": "hexagonal VN (V site)", "r²SCAN": 2.19, "PBEsol": 2.06, "RPBE": 2.04, "optB86b-vdW": 2.1}, {"member": "ZrN (Zr site)", "r²SCAN": 4.99, "PBEsol": 4.96, "RPBE": 4.8, "optB86b-vdW": 4.91}, {"member": "Nb₂N (Nb site)", "r²SCAN": 1.97, "PBEsol": 1.87, "RPBE": 1.86, "optB86b-vdW": 1.85}, {"member": "Nb₄N₃ (Nb site)", "r²SCAN": 2.24, "PBEsol": 2.05, "RPBE": 2.09, "optB86b-vdW": 2.08}, {"member": "hexagonal NbN (Nb site)", "r²SCAN": 2.86, "PBEsol": 2.71, "RPBE": 2.69, "optB86b-vdW": 2.74}, {"member": "orthorhombic MoN (Mo site)", "note": "Its own record lists a doubt.", "r²SCAN": 1.3, "PBEsol": 1.37, "optB86b-vdW": 1.37}, {"member": "tetragonal Mo₂N (Mo site)", "note": "Its own record lists a doubt.", "r²SCAN": 0.63, "PBEsol": 0.74, "RPBE": 0.65, "optB86b-vdW": 0.68}, {"member": "HfN (Hf site)", "r²SCAN": 4.62, "PBEsol": 4.72, "RPBE": 4.48, "optB86b-vdW": 4.63}, {"member": "Ta₂N (Ta site)", "r²SCAN": 2.08, "PBEsol": 1.99, "RPBE": 1.97, "optB86b-vdW": 1.97}, {"member": "Ta₄N₅ (Ta site)", "r²SCAN": 3.35, "PBEsol": 3.41, "RPBE": 3.29, "optB86b-vdW": 3.38}, {"member": "Ta₅N₆ (Ta site)", "note": "Its own record lists a doubt.", "r²SCAN": 2.57, "PBEsol": 2.98, "RPBE": 2.69, "optB86b-vdW": 2.85}, {"member": "ordered Ta₄N₃ (Ta site)", "note": "Its own record lists a doubt.", "r²SCAN": 2.33, "PBEsol": 2.2, "RPBE": 2.18, "optB86b-vdW": 2.2}, {"member": "ordered TiTaN₂ (Ta site)", "r²SCAN": 3.05, "PBEsol": 3.62, "RPBE": 3.23, "optB86b-vdW": 3.43}, {"member": "ordered TiTaN₂ (Ti site)", "r²SCAN": 4.8, "PBEsol": 5.18, "RPBE": 4.81, "optB86b-vdW": 5.05}, {"member": "ε-TaN (Ta site)", "note": "Its own record lists a doubt.", "r²SCAN": 3.33, "PBEsol": 3.19, "RPBE": 3.09, "optB86b-vdW": 3.16}, {"member": "θ-TaN (Ta site)", "r²SCAN": 3.46, "PBEsol": 3.18, "RPBE": 3.23, "optB86b-vdW": 3.24}, {"member": "NbO-type WN (W site)", "r²SCAN": 0.72, "PBEsol": 0.73, "RPBE": 0.72, "optB86b-vdW": 0.75}, {"member": "tetragonal W₂N (W site)", "note": "Its own record lists a doubt.", "r²SCAN": 0.67, "PBEsol": 0.76, "RPBE": 0.68, "optB86b-vdW": 0.73}]}, {"quantity": "the migration barrier of the guest and a vacancy as a pair, along the easiest direction, in eV"}, {"quantity": "the activation energy at a fixed concentration of vacancies, in eV"}, {"quantity": "the binding energy of the lowest pair of the guest and a vacancy, positive where they attract, in eV"}]}